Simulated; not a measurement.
{"property": "how strain changes a point defect's energies", "host": "fcc Cu", "formula": "Cu", "defect": "W on a site of Cu", "symbol": "W_Cu", "method": "Plane-wave PAW DFT, in a supercell of 108 sites with 6×6×6 k-points, Methfessel–Paxton smearing of 0.2 eV and the defect's own symmetry, at 0 K and without vibrations, dispersion or spin–orbit coupling. It started on that site and was rattled and relaxed, and no other site was searched. PBEsol relaxed the atoms to 0.005 eV/Å without strain, and to 0.01 at each strain of the series. r²SCAN and RPBE each moved the atoms again, without strain. Each method has its own lattice and elastic constants, and its cutoff's middle is 390 eV in PBEsol, 450 eV in r²SCAN and 390 eV in RPBE. Each relaxed cell was searched for lower electronic states of that symmetry. A strained one starts from the unstrained structure and magnetic order, so another form may come lower under strain. Dipoles come from the stress less the perfect supercell's, averaged over the defect's own symmetry.", "known_error": "On about 4×4×4 k-points the main method (PBEsol, or RPBE in Fe, Co and Ni) missed 63 measured volumes of solutes and vacancies in elemental metals by just over 25% of their mean size on average, with every clear sign right, which narrowly fails a mark that was set beforehand. It was worst in iron and for both vacancies that were checked, whose contractions came out about twice the measured ones. No compound was checked. The series' departures from straight lines depend on the k-mesh, and are unsure.", "definitions": "Strain and stress are positive in tension. The conventional cell's a lies along x and its b in the plane of x and y, and tensors are listed as xx, yy, zz, yz, xz and xy. The elastic dipole is minus the formation energy's slope in the strain, with the atoms' chemical potentials fixed. The relaxation volume is that energy's slope in the pressure, where 1 Å³ is 6.24 meV/GPa. It's the crystal's change of volume at a fixed number of sites. An atom's listed neighbours are only its nearest, and may leave out bonds that are over about a tenth longer. Under biaxial strain the crystal is a film on the named plane with a free face, and under uniaxial stress a bar along the named direction with free sides, both by linear elasticity.", "notes": [], "host_crystal": {"space_group": "Fm-3m", "a_b_c_Å": {"PBEsol": [3.563, 3.563, 3.563], "r²SCAN": [3.576, 3.576, 3.576], "RPBE": [3.673, 3.673, 3.673]}, "volume_per_atom_Å3": {"PBEsol": 11.31, "r²SCAN": 11.43, "RPBE": 12.39}, "bulk_modulus_GPa": {"PBEsol": 168, "r²SCAN": 163, "RPBE": 124}, "elastic_constants_in_PBEsol_GPa": {"C11": 210, "C12": 148, "C44": 93}}, "structure_in_PBEsol": {"point_group_within_0.04_Å": "m-3m", "in_words": "One W has 12 Cu at 2.56 Å, and lies on a site of Cu, which in the perfect crystal has 12 neighbours at a mean 2.52 Å.", "nearest_atoms_Å": ["W 0.00 0.00 0.00", "Cu 1.81 1.81 0.00", "Cu 1.81 0.00 1.81", "Cu 1.81 0.00 -1.81", "Cu -1.81 1.81 0.00", "Cu -1.81 -1.81 0.00", "Cu 0.00 -1.81 -1.81", "Cu -1.81 0.00 1.81", "Cu 0.00 1.81 1.81", "Cu 0.00 -1.81 1.81", "Cu 1.81 -1.81 0.00", "Cu -1.81 0.00 -1.81", "Cu 0.00 1.81 -1.81"]}, "Bader_charges_and_volumes_in_PBEsol": "W +0.57 e and 14.6 Å³", "elastic_dipole_eV": {"PBEsol": [6.0, 6.0, 6.0, 0.0, 0.0, 0.0], "r²SCAN": [5.9, 5.9, 5.9, 0.0, 0.0, 0.0], "RPBE": [4.0, 4.0, 4.0, 0.0, 0.0, 0.0]}, "relaxation_volume_Å3": {"PBEsol": 5.7, "r²SCAN": 5.9, "RPBE": 5.1}, "slopes_of_the_formation_energy": {"meV_per_%_of_biaxial_strain": {"(1 1 1)": {"PBEsol": -76, "r²SCAN": -77, "RPBE": -52}}, "meV_per_%_of_strain_under_uniaxial_stress": {"[1 0 0]": {"PBEsol": -10, "r²SCAN": -10, "RPBE": -7}}}, "agreement_of_the_methods": "Each of the defect's volumes and slopes has 3 methods. Of the 3 that aren't close to zero, they agree on every sign, and their range is a median 29% of the largest size.", "series_in_PBEsol": {"hydrostatic_pressure": {"volume_change_%": [-1.5, 0.0, 1.5], "pressure_GPa": [2.62, 0.0, -2.42], "defect": {"change_in_formation_energy_meV": [94, 0, -86], "mean_distance_from_W_to_its_12_nearest_Cu_Å": [2.548, 2.558, 2.569]}}, "biaxial_strain_on_(1 1 1)": {"strain_%": [-2.0, -1.0, 0.0, 1.0, 2.0], "stress_GPa": [-7.39, -3.45, 0.0, 3.0, 5.59], "volume_change_per_unit_strain": 1.28, "defect": {"change_in_formation_energy_meV": [152, 76, 0, -76, -151], "mean_distance_from_W_to_its_12_nearest_Cu_Å": [2.541, 2.55, 2.558, 2.568, 2.577]}}, "uniaxial_stress_along_[1 0 0]": {"strain_%": [-1.0, 0.0, 1.0], "stress_GPa": [-0.84, 0.0, 0.92], "volume_change_per_unit_strain": 0.17, "defect": {"change_in_formation_energy_meV": [6, 0, -14], "mean_distance_from_W_to_its_12_nearest_Cu_Å": [2.557, 2.558, 2.56]}}}, "run_times": ["PBEsol relaxation, in the DFT code (108 atoms): 45 s on 16 vCPUs (AMD EPYC).", "PBEsol relaxation and search for lower states of the perfect supercell, in the DFT code (108 atoms): 97 s on 16 vCPUs (AMD EPYC).", "PBEsol relaxation and search for lower states, in the DFT code (108 atoms): 228 s on 16 vCPUs (AMD EPYC).", "PBEsol relaxations and searches for lower states under strain of the perfect supercell, in the DFT code, 3 runs (108 atoms): 188 to 778 s each on 16 vCPUs (AMD EPYC).", "PBEsol relaxations and searches for lower states under strain, in the DFT code, 3 runs (108 atoms): 477 to 2,115 s each on 16 vCPUs (AMD EPYC).", "r²SCAN relaxation and search for lower states of the perfect supercell, in the DFT code (108 atoms): 186 s on 16 vCPUs (AMD EPYC).", "r²SCAN relaxation and search for lower states, in the DFT code (108 atoms): 333 s on 16 vCPUs (AMD EPYC).", "RPBE relaxation and search for lower states of the perfect supercell, in the DFT code (108 atoms): 114 s on 16 vCPUs (AMD EPYC).", "RPBE relaxation and search for lower states, in the DFT code (108 atoms): 259 s on 16 vCPUs (AMD EPYC)."]}